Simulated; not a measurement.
{"formula": "Y3NS2", "space_group": "Immm", "property": "relaxed structure and formation energy", "method": {"name": "r²SCAN", "program": "dft", "known_error": "On compounds other than oxides and halides in our tests, it missed measured formation enthalpies by 0.06 eV per atom and volumes by 1.6% on average. Its competing phases and elements may have used any of our builds. Put on one zero, their energies agreed within 0.13 meV per atom in nine of ten, but about one magnetic run in fifty ended in another state."}, "notes": ["A learned potential took the relaxation's first steps, and DFT finished it. No distortion of lower symmetry was looked for, except any that an order of spins or orbitals brings, so the crystal may be unstable against one.", "The hull is built from a list of measured and predicted phases of these elements, in the same method. Most of those were relaxed by a learned potential and then loosely by DFT, which in a few left the potential's cell as it was.", "In our tests the cohesive energies of 22 transition metals missed by 0.4 eV per atom on average, and a compound carries its elements' errors in proportion.", "The states at the Fermi level are averaged over about 0.1 eV.", "A label such as Y1 counts that element's sites, in the structure's order.", "The formation energy is relative to hcp Y (ferromagnetic in r²SCAN, unlike the real metal; the moments lower that metal by about 40 meV per Y atom), N₂ molecules and orthorhombic S₈.", "Our list of phases has no other structure of this formula, so none was compared."], "values": {"formation_energy_eV_per_atom": -2.096, "energy_above_hull_meV_per_atom": 67, "cohesive_energy_eV_per_atom": 5.94, "band_gap_eV": 0.0, "states_at_fermi_level_per_eV_per_atom": 0.33, "unenhanced_sommerfeld_coefficient_mJ_per_K2_per_mol_of_atoms": 0.78, "density_g_per_cm3": 5.04, "volume_Å3_per_atom": 18.93, "magnetic_order": "none", "dimensions_of_bonding": 3, "is_polar": false, "nearest_neighbours_Å": {"Y–N": 2.44, "Y–S": 2.71}, "neighbours": {"Y1": "2 N at 2.68 Å, 4 S at 2.73 Å and 10 Y (8 at 3.63 and 2 at 3.66 Å) [YN₂S₄ octahedron, angles 84 to 96°]", "Y2": "2 N at 2.44 Å (97° apart), 4 S (2 at 2.71 and 2 at 2.82 Å) and 7 Y (1 at 3.23, 4 at 3.63 and 2 at 3.66 Å) [YN₂S₄ octahedron, angles 81 to 97°]", "N": "6 Y (4 at 2.44 and 2 at 2.68 Å)", "S": "6 Y (2 at 2.71, 2 at 2.73 and 2 at 2.82 Å)"}, "lowest_mixture_of_other_formulas": [{"formula": "YS", "space_group": "Fm-3m", "share_of_atoms": 0.5, "formation_energy_eV_per_atom": -2.264, "structure_is_from": "the Materials Project"}, {"formula": "Y3N2S", "space_group": "P-3m1", "share_of_atoms": 0.5, "formation_energy_eV_per_atom": -2.062, "structure_is_from": "OQMD"}], "energy_above_that_mixture_meV_per_atom": 67}, "structure": {"cell": {"a": 3.658, "b": 5.365, "c": 11.578}, "sites": [["Y", "2a", 0, 0, 0], ["Y", "4i", 0, 0, 0.3604], ["N", "2d", 0.5, 0, 0.5], ["S", "4j", 0.5, 0, 0.1751]], "relaxed_in": "r²SCAN", "before_relaxation": {"source": "a calculated one from the Alexandria database", "space_group": "Immm", "cell": {"a": 3.67, "b": 5.367, "c": 11.653}, "sites": [["Y", "2a", 0, 0, 0], ["Y", "4i", 0, 0, 0.3603], ["N", "2d", 0.5, 0, 0.5], ["S", "4j", 0.5, 0, 0.1742]]}}, "notes_on_the_results": {"notes": ["Through its 2 N and 4 S, each Y shares edges with 12 Y, and corners with 6 Y (Y–N/S–Y 163 to 180°).", "No lower state came from starting with parallel or opposed spins."]}, "run_times": {"relaxation_and_ground_state": ["The learned potential PET-MAD, first guess at the structure, which DFT may not use (6 atoms): 16 s on 4 vCPUs (AMD EPYC).", "r²SCAN single point, 10 runs: from 8 s (6 atoms, 432 k-points, light settings) to 23 s (12 atoms, 160 k-points, spin-polarised, light settings) on 4 vCPUs (Intel Xeon), summing to 2.3 min.", "r²SCAN single point, 3 runs (12 atoms, spin-polarised, light settings): from 7 s (200 k-points) to 14 s (240 k-points) on 16 vCPUs, summing to 31 s.", "r²SCAN relaxation (6 atoms, 320 k-points, 4 steps): 15 s on 4 vCPUs (Intel Xeon).", "r²SCAN single point with band energies (6 atoms, 432 k-points, bands at 307 k-points): 9 s on 16 vCPUs (Intel Xeon).", "Together these used 22 vCPU-minutes."]}}